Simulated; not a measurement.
{"formula": "Li2In2SiSe6", "space_group": "Cc", "property": "point defect", "of": {"defect": "Li on In's site", "site": ["In", "4a", 0.3441, 0.0674, 0.0095]}, "method": {"name": "r²SCAN+rVV10 supercell at one k-point, searched from several starting structures in PBEsol, corrected for its size, and set against HSE06's band edges", "program": "VASP 6.6.1, with our DFT code for the band edges and the permittivity, and pydefect 0.10.1 for the correction", "known_error": "This sort of defect wasn't checked systematically, but donors' levels deeper than 0.1 eV were 0.4 eV from measured ones on average, and anion vacancies' 0.6 eV, and localised holes were up to 0.8 eV too deep; formation energies were 0.5 eV off for Schottky and Frenkel pairs, nearly all in halides, and a like calculation of neutral oxygen vacancies was 0.8 eV off."}, "notes": ["Charges from 0 to −2 were calculated, in a supercell of 66 atoms whose images lie 12.6 Å apart. There, at one mean-value k-point, away from Γ, VASP relaxed 13 defect structures with PBEsol, and then, with r²SCAN+rVV10, the best at each charge that the defect held. A relaxation stops, often at its first step in the second functional, once it is predicted to gain under 4 meV more in the first or 8 meV in the second, and that gain is counted. One that runs out of steps may have up to 50 meV left. The size correction (after Kumagai and Oba) uses a static permittivity of 8.8 to 10.7 by axis. Of two sites it is on the one that is lowest at a charge of −2, by 0.04 eV in PBEsol. Its other charges were started only there, and on another site its levels may differ.", "The remaining notes are on the crystal's structure and ground state.", "The gap in r²SCAN+rVV10 is typically 20 to 30% too narrow, by our tests."], "caution": "Some of these results are doubtful; see the notes after them.", "structure": {"cell": {"a": 12.67, "b": 7.368, "c": 12.614, "beta": 109.92}, "sites": [["Li", "4a", 0, 0.1016, 0], ["Li", "4a", 0.2102, 0.3007, 0.6654], ["In", "4a", 0.0222, 0.4035, 0.3127], ["In", "4a", 0.3441, 0.0674, 0.0095], ["Si", "4a", 0.2749, 0.2328, 0.2516], ["Se", "4a", 0.0178, 0.2544, 0.4978], ["Se", "4a", 0.1979, 0.2638, 0.0627], ["Se", "4a", 0.2044, 0.0191, 0.8029], ["Se", "4a", 0.2305, 0.4795, 0.335], ["Se", "4a", 0.3959, 0.2364, 0.6222], ["Se", "4a", 0.4635, 0.2485, 0.3021]], "relaxed_in": "r²SCAN+rVV10", "starting_structure": "a measured one from the Crystallography Open Database"}, "values": {"host_band_gap_eV": 2.46, "stable_charges": [0, -1, -2], "further_charges_may_be_stable": true, "transition_levels": [{"charges": "0/-1", "above_valence_band_eV": null, "below_conduction_band_eV": null}, {"charges": "-1/-2", "above_valence_band_eV": 1.14, "below_conduction_band_eV": 1.32, "kind": "hole localised at the defect"}], "formation_energy_with_fermi_level_at_valence_band_top_eV": {"0": 1.97, "-1": 2.5, "-2": 3.64}, "formation_energy_with_fermi_level_in_mid_gap_eV": 1.19, "growth_for_these_energies": {"favours_the_defect": "most", "chemical_potentials_from_elements_at_0_K_eV": {"Li": -2.21, "In": -1.9}, "in_equilibrium_with": ["elemental Se", "solid Li₄SiSe₄ from our own calculations"]}, "opposite_growth": {"chemical_potentials_from_elements_at_0_K_eV": {"Li": -1.84, "In": -0.65}, "in_equilibrium_with": ["solid LiInSe₂ from the Materials Project", "solid InSiSe₃ (structure by analogy)"], "adds_to_formation_energy_eV": 0.88}, "unpaired_electrons": {"0": 0, "-1": 1, "-2": 0}, "capture_of_a_carrier": {"charge_before": -1, "captures": "electron", "zero_phonon_line_eV": 1.32, "relaxation_energy_eV": 0.71, "mean_phonon_energy_meV": 27, "huang_rhys_factor": 26.0, "classical_barrier_to_nonradiative_capture_eV": 0.13, "emission_peak_if_radiative_eV": 0.61, "emission_width_at_300_K_eV": 0.47}}, "ground_state": {"method": "r²SCAN+rVV10", "program": "our DFT code", "energy_above_hull_meV_per_atom": 0, "magnetic_order": "none"}, "notes_on_the_results": {"notes": ["Aligned by the mean electrostatic potential, HSE06's valence-band top lies 0.32 eV below r²SCAN+rVV10's, and its conduction-band bottom 0.20 eV above r²SCAN+rVV10's, whose gap is 1.94 eV with the supercell's settings. Unless it is said below, a deep level stays put while those edges move, so its depth changes by that edge's shift.", "The level (0/−1) isn't settled, since if the localised hole comes out too deep, it comes out too near the valence band. The crossing (0/−2) doesn't depend on that, and lies 0.84 eV above the valence-band top. At the level (−1/−2) the hole is localised on a pair of Se that were 3.73 Å apart. Its energy is taken from the orbital that it empties, in the distorted cell with that orbital filled, since r²SCAN would spread it out, and moves with the valence-band top from r²SCAN to HSE06.", "At a charge of −2, it has 4 Se at 2.59 to 2.64 Å, where In had 4 Se at 2.62 Å, and one Li atom has moved 0.7 Å towards the defect's site. At a charge of 0, it has 4 Se at 2.42 to 2.61 Å, where In had 4 Se at 2.62 Å, and lies 0.7 Å off the site, and one Se atom has moved 1.2 Å towards the defect's site, and two Se have formed a bond of 2.43 Å. At a charge of −1 the defect has the localised hole. It is shared by two Se, which close from 3.73 to 3.34 Å and hold 55% and 29% of its orbital.", "At a charge of −1 the defect can capture an electron from the conduction-band bottom, which frees 1.32 eV. The atoms then move, by 5.0 amu^½ Å in mass-weighted distance, and give 0.71 eV to phonons, so the emission peaks at 0.61 eV. Of that relaxation, 0.11 eV is the correction for the cell's size, mostly for the ions' polarisation beyond it. The motion and its forces are only those within the cell. By the forces that set off that motion, the phonons' mean energy is 27 meV, and so the Huang–Rhys factor is 26. That makes the band 0.33 eV wide at half its height in the cold, and 0.47 eV at 300 K. The two states' parabolas cross 0.13 eV up, which is the classical barrier to capture without light. Any error in HSE06's gap passes into these energies. Stiff modes rule the phonons' mean energy, so the Huang–Rhys factor is a lower bound. In our tests in GaN, this method's emission peaks were 0.15 to 0.9 eV too low.", "No run was made at a positive charge, since the search stops where PBEsol shows no level of the defect's own for more holes, so such a state isn't ruled out.", "These numbers aren't settled, and are only for information. Counted from the valence-band top, the runs put the level (0/−1) at 0.54 eV.", "With the Fermi level less than 0.64 eV below the conduction-band bottom its energy is below zero, so it would form until it had pushed the Fermi level back.", "The charge −1 is stable by only 0.30 eV, which is within this method's error, so it may not be stable at all. This Li has no valence electron left to give once the defect's charge is −2, so at 0 the further holes are on the host's atoms. Only the nearest neighbours are listed, so longer bonds may be left out. HSE06 often makes so wide a gap too narrow, by a few tenths of an eV or, in the widest, by over 2 eV, so levels may lie further from one edge or both than is given, and one just inside the true gap may be missed. The edges' error also passes into the formation energies of charged states, and of those with a shallow or localised carrier."]}, "run_times": {"this_property": ["Our DFT code, r²SCAN single point (22 atoms, 24 k-points): 23 s on 4 vCPUs (AMD EPYC).", "Our DFT code, r²SCAN single point (22 atoms, 75 k-points): 15 s on 16 vCPUs (AMD EPYC).", "Our DFT code, r²SCAN single point with band energies (22 atoms, 24 k-points, bands at 54 k-points): 36 s on 16 vCPUs (Intel Xeon).", "Our DFT code, r²SCAN single point with band energies (22 atoms, 24 k-points, bands at 5 k-points): 22 s on 4 vCPUs (AMD EPYC).", "Our DFT code, HSE06 single point (22 atoms, 24 k-points): 2.8 min on 32 vCPUs (Intel Xeon).", "Our DFT code, r²SCAN single point with band energies (22 atoms, 32 k-points, bands at 4 k-points): 57 s on 4 vCPUs (Intel Xeon).", "Our DFT code, r²SCAN DFPT Γ-point phonons, permittivity and Born charges with their ground state (22 atoms, 30 k-points, further k-points of its own for the field's response): 7.0 min on 16 vCPUs (Intel Xeon).", "pydefect, finite-size charge corrections, 17 runs: 2 to 3 s each on 4 vCPUs, summing to 38 s.", "Its runs, timed or not, include those on the perfect crystal, and any on an element, but not those behind its hull of competing phases."]}}